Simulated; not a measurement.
{"formula": "Cs2NaGdBr6", "space_group": "Fm-3m", "property": "magnetic ordering temperature, exchange couplings and magnons", "method": {"name": "r²SCAN+rVV10 fit to collinear orders' energies, with a classical Monte Carlo", "program": "The DFT code and UppASD 6.0.2", "known_error": "Our tests had too few crystals with such spins to give its error."}, "notes": ["These values belong to the calculated collinear order, which may well not be the real one, and another order would have others.", "The couplings are from the energies of collinear orders, with the relaxed crystal held. 8 runs were made, in cells of up to 40 atoms. The k-meshes have 9 to 18 points.", "The remaining notes are on the crystal's structure and ground state.", "The gap of a halide in r²SCAN+rVV10 is typically 25 to 35% too narrow, by our tests.", "r²SCAN+rVV10 can choose the wrong magnetic order, or give one to a crystal that really has none."], "caution": "The crystal's structure or ground state is in some doubt; see the notes after the results.", "values": {"curie_temperature_K": null}, "structure": {"cell": {"a": 11.261}, "sites": [["Cs", "8c", 0.25, 0.25, 0.25], ["Na", "4a", 0, 0, 0], ["Gd", "4b", 0.5, 0.5, 0.5], ["Br", "24e", 0.2519, 0, 0]], "relaxed_in": "r²SCAN+rVV10", "starting_structure": "a calculated one from the Open Quantum Materials Database"}, "ground_state": {"method": "r²SCAN+rVV10", "program": "dft", "energy_above_hull_meV_per_atom": 0, "magnetic_order": "ferromagnetic", "kind_of_order_is_decided_in_this_method": false}, "notes_on_the_results": {"notes": ["They are fitted to E = −Σ J e·e over pairs of unit vectors, so a positive J favours parallel spins. There is 1 coupling, out to 8.0 Å, which takes in those of longer bonds. The fit misses the energies by 0.00 meV per spin, where those energies span 0.07 meV per spin. The spins are Gd 7.0 μB, by the orders' net moments. One of the orders lies 0.07 meV per spin below the calculated order.", "No coupling reaches 0.01 meV, so its spins are as good as free, and there are no values.", "The remaining notes are on the crystal's structure and ground state.", "The magnetic order is undecided, since the lowest states are too close to rank with confidence. The spins lie 8.0 Å or more apart and hardly couple, so they would be paramagnetic at all but the lowest temperatures."]}, "run_times": {"this_property": ["r²SCAN+rVV10 single point, 4 runs (20 atoms, spin-polarised): from 21 s (18 k-points) to 31 s (16 k-points) on 4 vCPUs (Intel Xeon), summing to 1.8 min.", "r²SCAN+rVV10 single point, 4 runs (40 atoms, 9 k-points, spin-polarised): 11 to 20 s each on 16 vCPUs (Intel Xeon), summing to 61 s.", "Together these used 23 vCPU-minutes."]}}